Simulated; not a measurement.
{"formula": "RbLiAl2Cl8", "space_group": "R-3", "property": "spin–orbit splittings at the band edges", "method": {"name": "r²SCAN with spin–orbit coupling", "program": "dft", "known_error": "In our tests on 11 semiconductors with no atom heavier than tellurium, r²SCAN's split-off energies were typically 5% under the measured ones (in Carrier and Wei, arXiv:cond-mat/0403409), while its gaps are usually too narrow, and its spin splittings have had only one test against measurement (Sakano et al., arXiv:1205.3005)."}, "notes": ["The bands, and so the gap, were made self-consistent with spin–orbit coupling, with no atom moved.", "The crystal has an inversion, which with time reversal keeps every level twofold, so no band's spins are split.", "Coordinates of k are in the reciprocal axes of the conventional cell.", "The remaining notes are on the crystal's structure and ground state.", "The gap of a halide in r²SCAN+rVV10 is typically 25 to 35% too narrow, by our tests."], "values": {"r²SCAN_gap_without_the_coupling_eV": 6.36, "r²SCAN_gap_with_the_coupling_eV": 6.36, "valence_top_at": "near k = (0.58, −0.35, 1)", "conduction_bottom_at": "Γ", "valence_spin_splitting_meV": 0, "valence_spin_splitting_coefficient_α_eV_Å": 0, "conduction_spin_splitting_meV": 0, "conduction_spin_splitting_coefficient_α_eV_Å": 0}, "structure": {"cell": {"a": 6.226, "c": 26.7}, "sites": [["Rb", "3a", 0, 0, 0], ["Li", "3b", 0, 0, 0.5], ["Al", "6c", 0, 0, 0.2474], ["Cl", "6c", 0, 0, 0.3278], ["Cl", "18f", -0.0023, 0.3282, 0.2235]], "relaxed_in": "r²SCAN+rVV10", "starting_structure": "a calculated one from the Alexandria database"}, "ground_state": {"method": "r²SCAN+rVV10", "program": "dft", "energy_above_hull_meV_per_atom": 0, "magnetic_order": "none"}, "notes_on_the_results": {"notes": ["Without the coupling, neither edge is a threefold level that lies clear of the other bands, so no split-off energy is given."]}, "run_times": {"this_property": ["r²SCAN single point, 2 runs (12 atoms): 7 s (32 k-points) and 16 s (196 k-points) on 4 vCPUs (Intel Xeon).", "r²SCAN single point with band energies, 2 runs (12 atoms, 32 k-points): 17 s (bands at 41 k-points) and 18 s (bands at 51 k-points) on 4 vCPUs (Intel Xeon).", "r²SCAN+SOC single point with band energies (12 atoms, 32 k-points, with a search for the band edges over many further k-points): 6 s on 16 vCPUs (Intel Xeon).", "Together these used 5.5 vCPU-minutes."]}}